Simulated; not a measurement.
{"formula": "FeTe2", "space_group": "Pnnm", "property": "doping limits", "method": {"name": "r²SCAN supercells of the charged native defects, at one k-point, corrected for their size, and set against HSE06's band edges", "program": "VASP 6.6.1, with our DFT code for the band edges and the permittivity, and pydefect 0.10.1 for the correction", "known_error": "Where two crystals' limits differed by 0.75 eV or more, the one with the lower value had reached the higher measured carrier density in 26 of 26 p-type pairs, mostly against three oxides, and 36 of 47 n-type ones, and in wide gaps the limits can be too hopeful by 0.7 eV or more."}, "notes": ["A limit is the Fermi level at which the first of these native defects costs nothing, and says nothing of whether a dopant dissolves or is shallow."], "caution": "The crystal's structure or ground state is in some doubt; see the notes after the results.", "values": {"host_band_gap_eV": 1.09, "p_type_limit_above_valence_band_eV": -0.61, "n_type_limit_below_conduction_band_eV": 0.21, "growth_for_these_limits": "the only one that competing phases leave"}, "structure": {"cell": {"a": 5.246, "b": 6.246, "c": 3.88}, "sites": [["Fe", "2a", 0, 0, 0], ["Te", "4g", 0.2241, 0.363, 0]], "relaxed_in": "r²SCAN", "starting_structure": "a calculated one from the Materials Project"}, "ground_state": {"method": "r²SCAN", "program": "our DFT code", "energy_above_hull_meV_per_atom": 25, "magnetic_order": "none"}, "notes_on_the_results": {"notes": ["The limits are from vacancies of Fe and Te; the vacancy of a whole Te₂ group; interstitial Fe and Te; the antisites Fe on Te and Te on Fe. Net charges are in brackets, with any spin. The elements' usual charges are no guide here, so each is taken with its electrons paired at growing charges of both signs, up to one that is too great for it, and beyond 4 only as far as its ions' full charges lead. Unpaired electrons are tried where one of those states has a level for them. A listed state needn't be the defect's stable one anywhere in the gap, and at a high charge may include carriers that the host traps beside it. High spins are tried on an added Fe atom, but seldom on those around a defect. A defect that rebuilds its bonds in a way that wasn't calculated may cost less, which would make a limit too hopeful. No group was calculated as an interstitial. The supercell has 48 atoms, and its images lie 10.5 Å apart. There, at one mean-value k-point, away from Γ, VASP relaxed 122 defect structures with PBEsol, and then, with r²SCAN, each defect's best at each charge that it held. A relaxation stops, often at its first step in the second functional, once it is predicted to gain under 4 meV more in the first or 8 meV in the second, and that gain is counted. One that runs out of steps may have up to 50 meV left. The size correction (after Kumagai and Oba) uses a static permittivity of 21 to 32 by axis.", "Aligned by the mean electrostatic potential, HSE06's valence-band top lies 0.34 eV below r²SCAN's, and its conduction-band bottom 0.35 eV above r²SCAN's, whose gap is 0.40 eV with the supercell's settings. These values leave out spin–orbit coupling, which narrows the ground state's gap by 0.02 eV. HSE06 may make the gap of a non-magnetic compound of Fe far too wide, as it does that of pyrite, FeS₂, by over 1 eV, and the limits then too deep. The chemical potentials are bounded by the crystal's competing phases, calculated in our DFT code with r²SCAN at 0 K. Any lower form of its own formula is ignored. These energies put the crystal 25 meV per atom above its competing phases of other formulas, which is within the functional's error, so it is taken as level with them, which narrows the chemical potentials' range or fixes them.", "p-type limit: −0.61 eV, counted from the valence-band top into the gap, and so inside the band. Only with the Fermi level there would interstitial Fe (3+, spin 5/2) cost nothing. This is with chemical potentials, counted from the elements at 0 K, of −0.27 eV for Fe and 0.00 eV for Te, in equilibrium with elemental Te and solid FeTe from the Materials Project.", "In that growth, with the Fermi level at the valence-band top, the formation energies, in the order in which the donors would pin it, are 1.84 eV for interstitial Fe (3+, spin 5/2), 2.61 eV for Te on Fe (4+), 1.45 eV for the Fe vacancy (2+), 2.47 eV for Te on Fe (3+, spin 1/2), 1.89 eV for interstitial Fe (2+, spin 2), 1.10 eV for the Fe vacancy (+, spin 1/2), 2.56 eV for Te on Fe (2+), 7.67 eV for interstitial Te (4+), 2.03 eV for interstitial Fe (+, spin 3/2), 4.92 eV for Fe on Te (2+), 5.64 eV for interstitial Te (2+), 3.61 eV for the Te vacancy (+, spin 1/2), 4.91 eV for the Te₂ vacancy (+, spin 5/2) and 5.89 eV for interstitial Te (+, spin 1/2). Where a defect costs more at a greater charge, by these energies it never takes that charge with the Fermi level in the gap. Interstitial Fe (3+, spin 5/2) has 3 Fe at 2.37 to 2.65 Å and 5 Te at 2.37 to 2.89 Å.", "n-type limit: 0.21 eV, counted from the conduction-band bottom into the gap. With the Fermi level there, the Fe vacancy (2−) costs nothing. By HSE06's edges that is too near the edge to tell whether n-type doping is hindered. This is in the same growth.", "In that growth, with the Fermi level at the conduction-band bottom, the formation energies, in the order in which the acceptors would pin it, are −0.43 eV for the Fe vacancy (2−), 0.20 eV for the Fe vacancy (−, spin 1/2), 1.46 eV for the Te vacancy (4−, spin 1), 1.14 eV for the Te vacancy (3−, spin 3/2), 2.14 eV for the Te vacancy (5−, spin 1/2), 1.43 eV for the Te vacancy (2−, spin 2), 1.84 eV for Fe on Te (2−, spin 2), 2.98 eV for the Te₂ vacancy (3−, spin 1/2), 4.63 eV for Fe on Te (4−), 4.63 eV for the Te₂ vacancy (4−), 3.75 eV for the Te₂ vacancy (2−, spin 2), 1.97 eV for the Te vacancy (−, spin 3/2), 2.00 eV for interstitial Fe (−, spin 1/2), 2.32 eV for Fe on Te (−, spin 3/2), 5.71 eV for interstitial Te (2−), 4.42 eV for the Te₂ vacancy (−, spin 1/2) and 5.98 eV for interstitial Te (−, spin 1/2). Where a defect costs more at a greater charge, by these energies it never takes that charge with the Fermi level in the gap. Around the Fe vacancy (2−), its 6 nearest Te (at first 2.56 Å away) move about 0.05 Å outwards.", "The Fe vacancy (4+), the Fe vacancy (3+), the Te vacancy (2+), the Te₂ vacancy (2+), interstitial Fe (4+), interstitial Te (3+), Fe on Te (4+), Fe on Te (+) and Fe on Te (3+) are left out, since each doesn't hold that charge here, and takes electrons from the valence band or from distant atoms. The Fe vacancy (4−), the Fe vacancy (3−), interstitial Fe (2−), interstitial Te (4−), interstitial Te (3−), Fe on Te (3−), Te on Fe (2−) and Te on Fe (−) are left out, since each doesn't hold that charge here, and gives electrons to the conduction band or to distant atoms. Whether a defect holds a charge was tested only in PBEsol or r²SCAN, so a state that is left out might be held with the Fermi level between r²SCAN's band edge and HSE06's. Both limits lie beyond r²SCAN's own band edges, so such a state could pin the Fermi level sooner. A hole or an electron in a wide orbital that is made of a band's own states is taken to move with that band's edge from r²SCAN to HSE06. The formation energies above include that change, which is 0.68 eV for the Fe vacancy (2+), 0.34 eV for the Fe vacancy (+, spin 1/2), 0.68 eV for the Te vacancy (+, spin 1/2), 0.34 eV for the Te₂ vacancy (+, spin 5/2), 1.35 eV for interstitial Te (4+), 0.35 eV for the Te vacancy (4−, spin 1), 0.70 eV for the Te vacancy (5−, spin 1/2) and 0.70 eV for the Te₂ vacancy (4−).", "The remaining notes are on the crystal's structure and ground state.", "In r²SCAN, a gap as narrow as this crystal's is often half the real one, or less."]}, "run_times": {"this_property": ["Our DFT code, r²SCAN single point (6 atoms, 72 k-points): 6 s on 4 vCPUs (AMD EPYC).", "Our DFT code, HSE06 single point with band energies (6 atoms, 175 k-points, bands at 8 k-points): 2.1 min on 16 vCPUs (AMD EPYC).", "Our DFT code, r²SCAN single point with band energies (6 atoms, 180 k-points, bands at 4 k-points): 8 s on 4 vCPUs (AMD EPYC).", "Our DFT code, r²SCAN DFPT Γ-point phonons, permittivity and Born charges with their ground state (6 atoms, 200 k-points, further k-points of its own for the field's response): 41 s on 16 vCPUs (AMD EPYC).", "pydefect, finite-size charge corrections, 172 runs: 2 to 4 s each on 4 vCPUs, summing to 6.4 min.", "Its runs, timed or not, include those on the perfect crystal, and any on an element, but not those behind its hull of competing phases."]}}